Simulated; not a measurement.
{"formula": "BaCu", "space_group": "R-3m", "property": "optical response and colour of a metal", "method": {"name": "r²SCAN+rVV10", "program": "dft", "known_error": "In our tests on 21 metals, its reflectance near 633 nm missed the measured one by 4 percentage points in the median, but by 19 to 28 in copper, TiN and AuAl₂, and in an earlier test by 38 in VN."}, "notes": ["The spectrum is that of independent particles, without local fields or spin–orbit coupling. The free electrons' damping isn't calculated, but taken as 0.1 eV. The transitions between bands are smeared by 0.1 eV, and their lifetimes, which would smooth peaks and dips, are left out.", "A reflectance is a flat surface's at normal incidence, and the colour is that of its mirror reflection in daylight. They and ε are means over polarisations. The film is free-standing and has that mean ε, and the sunlight is AM1.5G. The sphere is far smaller than the wavelength, and a value for a range is a mean over photon energy. The dip is the lowest clear local minimum from 390 to 750 nm, and its place is only rough.", "r²SCAN+rVV10 puts the filled d bands of Cu too high, so any transitions from them begin too low, in a true metal by some tenths of an eV. Local fields would change ε most for light polarised perpendicular to its layers.", "The lowest plasmon is taken as the first energy at which ε₁ rises through zero with an ε₂ under 2, or under 5 if that zero is sharp. The strongest peak of energy loss can lie far higher."], "values": {"unscreened_plasma_energy_of_free_electrons_eV": 2.91, "least_unscreened_plasma_energy_over_polarisations_eV": 2.71, "polarisation_of_plasmon_and_onset": "across c", "lowest_plasmon_eV": 5.79, "interband_onset_eV": null, "reflectance_percent": {"450 nm": 38, "550 nm": 53, "633 nm": 70, "650 nm": 70}, "permittivity_at_633_nm": {"ε1": -11, "ε2": 8.6}, "dip_in_reflectance": {"wavelength_nm": 440, "reflectance_percent": 36}, "interband_ε2": {"0.5 eV": 54, "0.75 eV": 33, "1 eV": 22, "1.25 eV": 17, "1.5 eV": 20, "2 eV": 7.3, "3 eV": 6.0, "5 eV": 2.0}, "plasmonic_quality_−ε1/ε2_at_633_nm": 1.2, "colour_CIELAB": {"L*": 80, "a*": 6, "b*": 16, "C*": 17}, "sunlight_absorbed_by_an_opaque_piece_percent": 41, "daylight_through_a_10_nm_film_percent": 51, "width_of_hyperbolic_range_eV": 0.0, "absorption_of_a_small_sphere_in_water_um2_per_um3": {"400 to 700 nm": 36, "700 to 1350 nm": 7.2}, "mean_interband_ε2_from_800_to_2500_nm": 26}, "structure": {"cell": {"a": 4.419, "c": 24.69}, "sites": [["Ba", "6c", 0, 0, 0.0837], ["Cu", "6c", 0, 0, 0.3332]], "relaxed_in": "r²SCAN+rVV10", "starting_structure": "a calculated one from the Alexandria database"}, "ground_state": {"method": "r²SCAN+rVV10", "program": "dft", "energy_above_hull_meV_per_atom": 0, "magnetic_order": "none"}, "notes_on_the_results": {"notes": ["The free electrons' plasma energy is 2.91 eV (3.0 across c and 2.7 along c). The plasmon is given for light polarised across c, where the crystal conducts best. With the transitions between bands, the lowest plasmon lies at 5.79 eV, where that polarisation's ε₁ rises through zero and ε₂, with the free electrons' part, is 1.3. By axis, the lowest plasmons are: 5.79 eV across c and 7.63 eV (a zero at 1.18 eV is too damped) along c.", "For light polarised across c, the ε₂ of the transitions between bands is already over 1 at 0.3 eV, the lowest energy that is looked at, so no onset is given. A clear window, in which it stays under 1 just above the plasmon, is looked for only where the plasmon lies under 5 eV.", "At 633 nm, by axis, ε is −13 + 9.5i across c and −6.7 + 6.8i along c. Depending on the polarisation, it reflects 74% across c and 63% along c, a contrast of 11 points.", "Between 0.5 and 5 eV, a small sphere of it in water absorbs with its most prominent peak at 4.44 eV, where its cross-section for each volume is 140 μm² per μm³ and ε is −2.4 + 2.1i for the polarisation that absorbs most. The sphere's plasmon needs ε₁ near −3.5 and a small ε₂.", "From 2.80 eV to 4.31 eV, ε₁ is negative for one polarisation and positive for another, and that is the widest of several such stretches. But to count as hyperbolic it has to be larger in size than ε₂ in both, and no such range is 0.05 eV wide. Within that stretch it comes nearest at 3.48 eV, where ε is −2.4 + 3.9i across c and 1.6 + 4.4i along c."]}, "run_times": {"this_property": ["r²SCAN+rVV10 single point with independent-particle optics (4 atoms, 500 k-points, 78 bands, k·p interpolation between the k-points): 47 s on 4 vCPUs (Intel Xeon)."]}}